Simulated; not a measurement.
{"formula": "BaSr2Pt7B2", "space_group": "R-3m", "property": "Bader charges", "method": {"name": "r²SCAN, with Bader's analysis of the density", "program": "our DFT code", "known_error": "In our tests on over 100 crystals, our DFT code's and VASP's mean charges of an element differed by 0.01 e in the median, and by about 0.3 e at most, in perchlorates, where our DFT code's match a calculation with all the electrons."}, "notes": ["Sites are numbered by element in the order of the structure's list, and are given only where an element's atoms differ by 0.05 e or more.", "A Bader charge is not an oxidation state: in a salt it's usually smaller, and in an alloy it also counts how the atoms share the space.", "Our own script averages the atoms' charges, and gives any maximum of the density on a bond between two like atoms of a non-metal or metalloid to those atoms.", "Electrons between the atoms, as in an electride, count as an atom's unless the density has a maximum there.", "The values leave out spin–orbit coupling."], "structure": {"cell": {"a": 5.66, "c": 23.115}, "sites": [["Ba", "3a", 0, 0, 0], ["Sr", "6c", 0, 0, 0.1448], ["Pt", "3b", 0, 0, 0.5], ["Pt", "18h", 0.1645, 0.8355, 0.3983], ["B", "6c", 0, 0, 0.3298]], "relaxed_in": "r²SCAN", "starting_structure": "a calculated one from the Open Quantum Materials Database"}, "values": {"mean_charges_e": {"Ba": 1.27, "Sr": 1.38, "Pt": -0.66, "B": 0.29}, "charges_of_unlike_sites_e": {"Pt1": -0.8, "Pt2": -0.64}, "mean_basin_volumes_Å3": {"Ba": 20.1, "Sr": 17.4, "Pt": 20.8, "B": 6.6}}, "ground_state": {"method": "r²SCAN", "program": "our DFT code", "energy_above_hull_meV_per_atom": 46, "magnetic_order": "none"}, "run_times": {"this_property": ["Our DFT code, r²SCAN single point with Bader charges (12 atoms, 500 k-points): 56 s on 4 vCPUs (Intel Xeon)."]}}